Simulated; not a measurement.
{"formula": "MoMn2P", "space_group": "Cmcm", "property": "Bader charges", "method": {"name": "r²SCAN, with Bader's analysis of the density", "program": "our DFT code", "known_error": "In our tests on over 100 crystals, our DFT code's and VASP's mean charges of an element differed by 0.01 e in the median, and by about 0.3 e at most, in perchlorates, where our DFT code's match a calculation with all the electrons."}, "notes": ["A Bader charge is not an oxidation state: in a salt it's usually smaller, and in an alloy it also counts how the atoms share the space.", "Our own script averages the atoms' charges, and gives any maximum of the density on a bond between two like atoms of a non-metal or metalloid to those atoms.", "Electrons between the atoms, as in an electride, count as an atom's unless the density has a maximum there.", "The remaining notes are on the crystal's structure and ground state.", "r²SCAN can give a metal moments that are too large, or that the real one lacks, and can choose the wrong order."], "structure": {"cell": {"a": 3.348, "b": 8.992, "c": 6.843}, "sites": [["Mo", "4c", 0, 0.0466, 0.25], ["Mn", "8f", 0, 0.3617, 0.0483], ["P", "4c", 0, 0.7654, 0.25]], "relaxed_in": "r²SCAN", "starting_structure": "a calculated one from the Alexandria database"}, "values": {"mean_charges_e": {"Mo": 0.45, "Mn": 0.41, "P": -1.26}, "mean_basin_volumes_Å3": {"Mo": 15.3, "Mn": 10.7, "P": 14.8}}, "ground_state": {"method": "r²SCAN", "program": "our DFT code", "energy_above_hull_meV_per_atom": 29, "magnetic_order": "antiferromagnetic"}, "run_times": {"this_property": ["Our DFT code, r²SCAN single point with Bader charges (16 atoms, 440 k-points, spin-polarised): 55 s on 16 vCPUs (AMD EPYC)."]}}